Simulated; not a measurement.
{"formula": "C26H28N6", "space_group": "P-1", "property": "relaxed structure and formation energy", "method": {"name": "r²SCAN+rVV10", "program": "dft", "known_error": "On molecular and organic crystals with hydrogen in our tests, none with a Hubbard U, it put 14 formation energies 0.1 eV per atom below their measured enthalpies, and made volumes 5% too small, on average. Its competing phases and elements may have used any of our builds. Put on one zero, their energies agreed within 0.13 meV per atom in nine of ten, but about one magnetic run in fifty ended in another state."}, "notes": ["The hull is built from a list of measured and predicted phases of these elements, in the same method. Most of those were relaxed by a learned potential and then loosely by DFT, which in a few left the potential's cell as it was.", "The formation energy leaves out zero-point energy, which matters with so much hydrogen.", "The cohesive energy is relative to free atoms, and not to free molecules.", "An organic compound can lie far above the hull and still keep, since its bonds change only over high barriers.", "The groups are judged by their atoms' distances, and leave out bonds to metals.", "A label such as C1 counts that element's sites, in the structure's order.", "The formation energy is relative to graphite, H₂ molecules and N₂ molecules.", "Our list of phases has no other structure of this formula, so none was compared.", "In a crystal of molecules, the gap in r²SCAN+rVV10 was typically 35 to 45% narrower than by G₀W₀ in our tests."], "values": {"formation_energy_eV_per_atom": -0.005, "energy_above_hull_meV_per_atom": 194, "cohesive_energy_eV_per_atom": 4.92, "band_gap_eV": 3.43, "gap_is_direct": false, "least_direct_gap_eV": 3.44, "density_g_per_cm3": 1.27, "volume_Å3_per_atom": 9.24, "magnetic_order": "none", "covalent_groups_of_non_metals_per_formula_unit": {"C26H28N6": 1}, "dimensions_of_bonding": 0, "is_polar": false, "nearest_neighbours_Å": {"C–H": 1.08, "C–N": 1.34}, "neighbours": {"C1 and C7": "1 N at 1.34 Å and 2 C at 1.39 to 1.51 Å", "C2, C3 and C4": "2 H at 1.09 to 1.11 Å (106 to 107° apart), 1 N at 1.46 Å and 1 C at 1.50 to 1.52 Å (N–C–C 112 to 113°)", "C5 and C8": "1 H at 1.09 Å, 1 N at 1.34 Å and 1 C at 1.39 Å (N–C–C 123 to 124°)", "C6, C9, C10, C11, C12 and C13": "1 H at 1.08 to 1.09 Å and 2 C at 1.39 to 1.40 Å (C–C–C 118 to 119°)", "H1, H2, H3, H4, H5, H6, H7, H8, H9, H10, H11, H12, H13 and H14": "1 C at 1.08 to 1.11 Å", "N1": "3 C at 1.46 Å", "N2 and N3": "2 C at 1.34 Å (118° apart)"}, "lowest_mixture_of_other_formulas": [{"formula": "NH3", "space_group": "P2_13", "share_of_atoms": 0.4, "formation_energy_eV_per_atom": -0.365, "structure_is_from": "the Materials Project"}, {"formula": "C", "share_of_atoms": 0.392}, {"formula": "CH4", "space_group": "I-43m", "share_of_atoms": 0.208, "formation_energy_eV_per_atom": -0.258, "structure_is_from": "the Materials Project"}], "energy_above_that_mixture_meV_per_atom": 194}, "structure": {"cell": {"a": 6.16, "b": 9.419, "c": 10.238, "alpha": 77.93, "beta": 90.59, "gamma": 73.23}, "sites": [["C", "2i", 0.0222, 0.0729, 0.1411], ["C", "2i", 0.0195, 0.7458, 0.4174], ["C", "2i", 0.0528, 0.0556, 0.7796], ["C", "2i", 0.0691, 0.9918, 0.5646], ["C", "2i", 0.0788, 0.6886, 0.9963], ["C", "2i", 0.146, 0.3052, 0.9847], ["C", "2i", 0.1782, 0.6211, 0.363], ["C", "2i", 0.2342, 0.3975, 0.2944], ["C", "2i", 0.2527, 0.0578, 0.1288], ["C", "2i", 0.3159, 0.1755, 0.0491], ["C", "2i", 0.404, 0.617, 0.3457], ["C", "2i", 0.4607, 0.3844, 0.2734], ["C", "2i", 0.4526, 0.5029, 0.6996], ["H", "2i", -0.0052, 0.153, 0.8262], ["H", "2i", 0.06, 0.7204, 0.5255], ["H", "2i", 0.0898, 0.8796, 0.6288], ["H", "2i", 0.1557, 0.2591, 0.5972], ["H", "2i", 0.1601, 0.3117, 0.2741], ["H", "2i", 0.1864, 0.3994, 0.9201], ["H", "2i", 0.2164, 0.5895, 0.0454], ["H", "2i", 0.2419, -0.0029, 0.5414], ["H", "2i", 0.2403, 0.0219, 0.7866], ["H", "2i", 0.2752, 0.5082, 0.71], ["H", "2i", 0.3782, 0.9539, 0.181], ["H", "2i", 0.494, 0.1677, 0.0385], ["H", "2i", 0.4645, 0.7064, 0.3699], ["H", "2i", 0.4353, 0.7097, 0.7653], ["N", "2i", 0.0416, 0.8958, 0.3594], ["N", "2i", 0.0943, 0.5128, 0.3374], ["N", "2i", 0.1412, 0.8018, 0.9199]], "relaxed_in": "r²SCAN+rVV10", "before_relaxation": {"source": "a measured one from the Crystallography Open Database", "space_group": "P-1", "cell": {"a": 6.228, "b": 9.482, "c": 10.76, "alpha": 77.66, "beta": 87.74, "gamma": 74.47}, "sites": [["C", "2i", 0.008, 0.0668, 0.1554], ["C", "2i", 0.0152, 0.7452, 0.425], ["C", "2i", 0.0708, 0.057, 0.7612], ["C", "2i", 0.0729, 0.9947, 0.556], ["C", "2i", 0.0814, 0.7085, 0.9858], ["C", "2i", 0.1363, 0.2884, 0.9924], ["C", "2i", 0.1732, 0.6282, 0.3663], ["C", "2i", 0.2295, 0.4181, 0.2855], ["C", "2i", 0.231, 0.058, 0.1385], ["C", "2i", 0.2958, 0.1699, 0.0564], ["C", "2i", 0.3953, 0.625, 0.3521], ["C", "2i", 0.4514, 0.4072, 0.2682], ["C", "2i", 0.4634, 0.4882, 0.6978], ["H", "2i", 0.031, 0.147, 0.8007], ["H", "2i", 0.054, 0.7263, 0.5172], ["H", "2i", 0.093, 0.8934, 0.6124], ["H", "2i", 0.142, 0.2681, 0.5773], ["H", "2i", 0.164, 0.347, 0.2563], ["H", "2i", 0.175, 0.373, 0.9348], ["H", "2i", 0.196, 0.623, 0.0311], ["H", "2i", 0.221, 0.0094, 0.5232], ["H", "2i", 0.238, 0.0293, 0.7584], ["H", "2i", 0.315, 0.485, 0.7032], ["H", "2i", 0.332, 0.972, 0.1842], ["H", "2i", 0.446, 0.163, 0.0446], ["H", "2i", 0.451, 0.699, 0.3766], ["H", "2i", 0.461, 0.672, 0.7725], ["N", "2i", 0.03, 0.8968, 0.3662], ["N", "2i", 0.0892, 0.5266, 0.3327], ["N", "2i", 0.1486, 0.8166, 0.906]]}}, "measured": ["Measured at 298 K: a = 6.228 Å, b = 9.482 Å, c = 10.760 Å, α = 77.66°, β = 87.74° and γ = 74.47° (Fujihara et al., Acta Crystallographica E, 2004; COD 2203219). The relaxed volume is 7.2% smaller. In the measured cell, the relaxed fractional coordinates put every atom but H within 0.23 Å of its measured place, and every H within 0.36 Å. A measured place of H is often rough, above all where it was found with X-rays, which hardly see H and put it too near the atom that it is bonded to."], "notes_on_the_results": {"notes": ["DFT reaches this structure both by itself and after a learned potential has taken the relaxation's first steps. No distortion of lower symmetry was looked for, except any that an order of spins or orbitals brings, so the crystal may be unstable against one.", "Its volume ends 7% smaller than in the measured structure from which it began. The calculation leaves out thermal and zero-point expansion.", "The strongest bonds, judged by their lengths, form separate C₂₆H₂₈N₆ groups, and the shortest contact between those is H–H at 2.32 Å. Between atoms other than H it is C–N at 3.35 Å.", "No moments survive from a start with parallel spins.", "The band gap is indirect, from the zone-boundary point k = (0, 0.5, 0) to the zone-boundary point k = (0, 0.5, 0.5). The least direct gap lies at the zone-boundary point k = (0, 0.5, 0). Here k is in the reciprocal axes of the conventional cell."]}, "run_times": {"relaxation_and_ground_state": ["The learned potential PET-MAD, first guess at the structure, which DFT may not use (60 atoms): 29 s on 4 vCPUs (Intel Xeon).", "r²SCAN+rVV10 single point, 2 runs (60 atoms, 16 k-points, spin-polarised): 11 to 13 s each on 16 vCPUs (AMD EPYC).", "r²SCAN+rVV10 relaxation, 5 runs (60 atoms): from 7 s (12 k-points, 2 steps) to 27 s (16 k-points, 13 steps) on 16 vCPUs (AMD EPYC), summing to 82 s.", "r²SCAN+rVV10 single point with band energies, 2 runs (60 atoms, 16 k-points): 8 s (bands at 15 k-points) and 21 s (bands at 85 k-points) on 16 vCPUs (AMD EPYC).", "Together these used 38 vCPU-minutes."]}}